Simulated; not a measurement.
{"formula": "Fe4Ni7Rh", "space_group": "P-1", "property": "Bader charges", "method": {"name": "r²SCAN, with Bader's analysis of the density", "program": "our DFT code", "known_error": "In our tests on over 100 crystals, our DFT code's and VASP's mean charges of an element differed by 0.01 e in the median, and by about 0.3 e at most, in perchlorates, where our DFT code's match a calculation with all the electrons."}, "notes": ["Sites are numbered by element in the order of the structure's list, and are given only where an element's atoms differ by 0.05 e or more.", "A Bader charge is not an oxidation state: in a salt it's usually smaller, and in an alloy it also counts how the atoms share the space.", "Our own script averages the atoms' charges, and gives any maximum of the density on a bond between two like atoms of a non-metal or metalloid to those atoms.", "Electrons between the atoms, as in an electride, count as an atom's unless the density has a maximum there.", "The remaining notes are on the crystal's structure and ground state.", "r²SCAN puts the magnetic metals Cr, Fe and Co too low in energy beside many of their compounds, so one that has been made can seem unstable, most of all where that element is among its competing phases.", "r²SCAN can give a metal moments that are too large, or that the real one lacks, and can choose the wrong order."], "values": {"mean_charges_e": {"Fe": 0.42, "Ni": -0.16, "Rh": -0.56}, "charges_of_unlike_sites_e": {"Ni1": -0.11, "Ni2": -0.17, "Ni3": -0.16, "Ni4": -0.18}, "mean_basin_volumes_Å3": {"Fe": 10.6, "Ni": 11.2, "Rh": 15.1}}, "structure": {"cell": {"a": 5.042, "b": 5.62, "c": 5.676, "alpha": 95.87, "beta": 116.74, "gamma": 102.89}, "sites": [["Fe", "2i", 0.0122, 0.3224, 0.3493], ["Fe", "2i", 0.2632, 0.6695, 0.1819], ["Ni", "1a", 0, 0, 0], ["Ni", "2i", 0.2443, 0.3409, 0.8378], ["Ni", "2i", 0.2464, 0.998, 0.4919], ["Ni", "2i", 0.4974, 0.6639, 0.6669], ["Rh", "1d", 0.5, 0, 0]], "relaxed_in": "r²SCAN", "starting_structure": "a calculated one from the Alexandria database"}, "ground_state": {"method": "r²SCAN", "program": "our DFT code", "energy_above_hull_meV_per_atom": 65, "magnetic_order": "ferromagnetic"}, "run_times": {"this_property": ["Our DFT code, r²SCAN single point with Bader charges (12 atoms, 720 k-points, spin-polarised): 2.6 min on 16 vCPUs (AMD EPYC)."]}}